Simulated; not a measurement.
{"formula": "Ba2ScNbS6", "space_group": "R-3m", "property": "spin–orbit splittings at the band edges", "method": {"name": "r²SCAN with spin–orbit coupling", "program": "dft", "known_error": "In our tests on 11 semiconductors with no atom heavier than tellurium, r²SCAN's split-off energies were typically 5% under the measured ones (in Carrier and Wei, arXiv:cond-mat/0403409), while its gaps are usually too narrow, and its spin splittings have had only one test against measurement (Sakano et al., arXiv:1205.3005)."}, "notes": ["The bands, and so the gap, were made self-consistent with spin–orbit coupling, with no atom moved.", "The crystal has an inversion, which with time reversal keeps every level twofold, so no band's spins are split."], "caution": "The crystal's structure or ground state is in some doubt; see the notes after the results.", "structure": {"cell": {"a": 6.945, "c": 35.301}, "sites": [["Ba", "6c", 0, 0, 0.1274], ["Ba", "6c", 0, 0, 0.2919], ["Sc", "6c", 0, 0, 0.4129], ["Nb", "3a", 0, 0, 0], ["Nb", "3b", 0, 0, 0.5], ["S", "18h", 0.1633, 0.8367, 0.04], ["S", "18h", 0.1656, 0.8344, 0.4588]], "relaxed_in": "r²SCAN", "starting_structure": "a calculated one from the Alexandria database"}, "values": {"r²SCAN_gap_without_the_coupling_eV": 0.19, "r²SCAN_gap_with_the_coupling_eV": 0.19, "valence_top_at": "Γ", "conduction_bottom_at": "Γ", "valence_spin_splitting_meV": 0, "valence_spin_splitting_coefficient_α_eV_Å": 0, "conduction_spin_splitting_meV": 0, "conduction_spin_splitting_coefficient_α_eV_Å": 0}, "ground_state": {"method": "r²SCAN", "program": "dft", "energy_above_hull_meV_per_atom": 45, "magnetic_order": "none"}, "notes_on_the_results": {"notes": ["Without the coupling, neither edge is a threefold level that lies clear of the other bands, so no split-off energy is given.", "The remaining notes are on the crystal's structure and ground state.", "In r²SCAN, a gap as narrow as this crystal's is often half the real one, or less."]}, "run_times": {"this_property": ["r²SCAN+SOC single point with band energies (20 atoms, 32 k-points, with a search for the band edges over many further k-points): 20 s on 16 vCPUs (AMD EPYC)."]}}